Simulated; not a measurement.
{"formula": "FePd8Al2", "space_group": "C2/m", "property": "magnetic ground state among collinear orders", "method": {"name": "r²SCAN", "program": "dft", "known_error": "On metals of V to Ni other than oxides and halides in our tests, it told rightly whether a magnet has a net moment or is an antiferromagnet in 82 of 96, made strong magnets' net moments 14% too large on average, and gave moments to 13 of 22 that have no magnetic order. Its competing phases and elements may have used any of our builds. Put on one zero, their energies agreed within 0.13 meV per atom in nine of ten, but about one magnetic run in fifty ended in another state."}, "notes": ["The moments are spins alone, and a site's is that within a sphere whose radius is about 0.4 of its atom's shortest bond.", "A label such as Pd1 counts that element's sites, in the structure's order.", "Moments that are too large can reverse the polarisation's sign, as they do in iron.", "r²SCAN puts the magnetic metals Cr, Fe and Co too low in energy beside many of their compounds, so one that has been made can seem unstable, most of all where that element is among its competing phases.", "In our tests r²SCAN made most magnetic metals' net moments too large, a few by over half. A weak moment can be several times too large, and even a large one may not be real."], "caution": "Some of these results are doubtful; see the notes after them.", "structure": {"cell": {"a": 13.496, "b": 4.059, "c": 6.181, "beta": 109.54}, "sites": [["Fe", "2a", 0, 0, 0], ["Pd", "4i", 0.105, 0, 0.4618], ["Pd", "4i", 0.1753, 0, 0.9299], ["Pd", "4i", 0.3453, 0, 0.7848], ["Pd", "4i", 0.4607, 0, 0.2651], ["Al", "4i", 0.284, 0, 0.3438]], "relaxed_in": "r²SCAN", "starting_structure": "a calculated one from the Alexandria database"}, "values": {"magnetic_order": "ferromagnetic", "kind_of_order_is_decided_in_this_method": true, "net_moment_μB_per_formula_unit": 3.86, "magnetisation_T": 0.28, "site_moments_μB": {"Fe": 3.49, "Pd1": 0.04, "Pd2": 0.1, "Pd4": 0.12}, "spin_polarisation_at_fermi_level_percent": -30, "list_of_orders": [{"order": "parallel spins", "energy_meV_per_magnetic_atom": 0}, {"order": "spins opposed in none of the Fe–Fe pairs at 4.06 Å, all at 6.18 Å and all at 7.05 Å", "energy_meV_per_magnetic_atom": 3.3}, {"order": "spins opposed in none of the Fe–Fe pairs at 4.06 Å, none at 6.18 Å and all at 7.05 Å", "energy_meV_per_magnetic_atom": 5.8}, {"order": "spins opposed in none of the Fe–Fe pairs at 4.06 Å, all at 6.18 Å and none at 7.05 Å", "energy_meV_per_magnetic_atom": 6.7}, {"order": "spins opposed in all of the Fe–Fe pairs at 4.06 Å, all at 6.18 Å and half at 7.05 Å", "energy_meV_per_magnetic_atom": 80}]}, "ground_state": {"method": "r²SCAN", "program": "dft", "energy_above_hull_meV_per_atom": 35}, "notes_on_the_results": {"notes": ["By their coarse meshes of k-points, the list's energies can be several meV off.", "The polarisation is averaged over about 0.1 eV, and is negative since it favours the minority spin.", "This is the lowest state found from eight collinear starts. The list's distances and energies, per Fe, are from rougher runs with fewer k-points, on the structure relaxed from parallel spins. With the two compared states relaxed and with the full k-points, the best other state lies 4.3 meV per Fe higher. The list leaves out further states, from +29 up."]}}